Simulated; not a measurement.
{"formula": "FeB4", "space_group": "Immm", "property": "Bader charges", "method": {"name": "r²SCAN, with Bader's analysis of the density", "program": "our DFT code", "known_error": "In our tests on over 100 crystals, our DFT code's and VASP's mean charges of an element differed by 0.01 e in the median, and by about 0.3 e at most, in perchlorates, where our DFT code's match a calculation with all the electrons."}, "notes": ["A Bader charge is not an oxidation state: in a salt it's usually smaller, and in an alloy it also counts how the atoms share the space.", "Our own script averages the atoms' charges, and gives any maximum of the density on a bond between two like atoms of a non-metal or metalloid to those atoms.", "Electrons between the atoms, as in an electride, count as an atom's unless the density has a maximum there.", "The remaining notes are on the crystal's structure and ground state.", "r²SCAN puts the magnetic metals Cr, Fe and Co too low in energy beside many of their compounds, so one that has been made can seem unstable, most of all where that element is among its competing phases."], "caution": "The crystal's structure or ground state is in some doubt; see the notes after the results.", "structure": {"cell": {"a": 3.038, "b": 4.515, "c": 5.257}, "sites": [["Fe", "2a", 0, 0, 0], ["B", "8l", 0, 0.2115, 0.3406]], "relaxed_in": "r²SCAN", "starting_structure": "a calculated one from the Alexandria database"}, "values": {"mean_charges_e": {"Fe": 0.53, "B": -0.13}, "mean_basin_volumes_Å3": {"Fe": 8.0, "B": 7.0}}, "ground_state": {"method": "r²SCAN", "program": "our DFT code", "energy_above_hull_meV_per_atom": 40, "magnetic_order": "none"}, "notes_on_the_results": {"notes": ["The remaining notes are on the crystal's structure and ground state.", "Another structure of this formula, a measured one (COD 1512396) in space group Pnnm, lies 26 meV per atom below the crystal."]}, "run_times": {"this_property": ["Our DFT code, r²SCAN single point with Bader charges (5 atoms, 2,592 k-points): 14 s on 4 vCPUs (AMD EPYC)."]}}